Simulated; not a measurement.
{"formula": "C14H10O6U", "space_group": "C2/m", "property": "lattice thermal conductivity", "of": {"temperature_K": 300}, "method": {"name": "the phonons' Boltzmann equation with three-phonon, four-phonon and isotope scattering, and wave-like tunnelling between branches, on forces from r²SCAN+rVV10", "program": "The DFT code, phono3py 4.13 and FourPhonon 1.3, with our own scripts for the force constants", "known_error": "In our tests near 300 K, some in PBEsol, crystals that were too anharmonic for this method or had imaginary modes came out at 0.3 to 4 times the measured value."}, "notes": ["An element's sites are numbered in the order in which the structure lists them.", "Wavevectors q are in the reciprocal axes of the conventional cell. After ≡ comes the shortest equivalent one.", "The vibrations are calculated without spin–orbit coupling, which can shift them with such heavy atoms.", "The remaining notes are on the crystal's structure and ground state.", "The gap in r²SCAN+rVV10 is typically 20 to 30% too narrow, by our tests.", "With spin–orbit coupling a gap in r²SCAN+rVV10 is usually too narrow, so it needn't be nearer the real one than the gap without."], "caution": "Some of these results are doubtful; see the notes after them.", "values": {"conductivity_W_per_m_K": null}, "structure": {"cell": {"a": 7.046, "b": 17.527, "c": 5.348, "beta": 98.43}, "sites": [["U", "2a", 0, 0, 0], ["H", "4h", 0, 0.431, 0.5], ["H", "8j", 0.1347, 0.2186, 0.8842], ["H", "8j", 0.1372, 0.3608, 0.8844], ["C", "4h", 0, 0.1262, 0.5], ["C", "4h", 0, 0.2105, 0.5], ["C", "4h", 0, 0.3692, 0.5], ["C", "8j", 0.0762, 0.2504, 0.7173], ["C", "8j", 0.0772, 0.3295, 0.7167], ["O", "4i", 0.2492, 0, 0.1166], ["O", "8j", 0.0492, 0.0914, 0.707]], "relaxed_in": "r²SCAN+rVV10", "starting_structure": "a measured one from the Crystallography Open Database"}, "ground_state": {"method": "r²SCAN+rVV10", "program": "dft", "energy_above_hull_meV_per_atom": 181, "magnetic_order": "none"}, "notes_on_the_results": {"notes": ["The conductivity isn't settled, since the calculation gives its phonons a mean width of 13.4% of their frequencies, which is too wide for the method, whose limit is 8%. That width may be the method's error, since the crystal has stiff bonds, with phonons up to 3207 cm⁻¹, and where such bonds swing, as in a molecular ion, this method can overstate four-phonon scattering. Without four-phonon scattering, whose calculated rates are unsure once they are so high, the mean width would be 3.6%. The fitted force constants give no imaginary phonon.", "Much of the heat would pass by tunnelling between modes, which this method overestimates in a crystal of weakly bound layers, chains or molecules. The solution itself came to 1.07 W/(m K), as a mean over directions. That and the figures below may be far off, and count as no values. In our tests, crystals that were too anharmonic mostly came out at 0.4 to 0.9 times their measured conductivities, but CuI at 4 times. The force constants were fitted to the forces in 70 randomly displaced supercells, with Born charges found by perturbation theory with r²SCAN.", "By direction, the solution came to 0.39 W/(m K) along a, 1.17 along b and 1.54 along c, and its principal values are 0.32, 1.17 and 1.71. The lowest lies 12° from a. The lowest isn't settled, since much of it is tunnelling between modes, which this method overestimates across weakly bound layers or chains. The middle principal value, 1.17, may be too high, since 75% of it is tunnelling between modes, which this method overestimates across weakly bound chains or molecules.", "The heat capacity is 1.62 MJ/(m³ K). In displacements as large as classical thermal motion's, the cubic forces are 13% of the harmonic ones. The strongest bonds set that figure, which says little of a loosely held atom. Over all the modes, most of which carry little heat, the phonons' widths are on average 13.4% of their frequencies, and would be 3.6% without four-phonon scattering. Four-phonon collisions make 35% of the scattering of those that carry the heat.", "Half of the heat is carried by phonons below 33 cm⁻¹, and nine tenths below 288, in a spectrum that reaches 3207 and whose widest gap runs from 1626 to 3169. Half is carried by free paths of over 3.2 nm, in modes that hold 1.5% of the heat capacity. Half is carried by phonons that are faster than 1.7 km/s, and half by those that live longer than 2.0 ps. These medians follow whichever modes still carry the heat, so more scattering can raise them.", "By frequency, in steps of 50 cm⁻¹ from zero, the shares of the heat are 62, 14, 4, 5, 3, 4, 0, 0 and 5%, with 5% above 450. By branch, counted from the lowest at each wavevector, the first 6 carry 18, 24, 21, 3, 5 and 3%, and the other 87 together 26%.", "These are the 8 modes with the largest shares of the heat on this mesh of 150 wavevectors, each with its number of equivalent wavevectors, its frequency, speed and lifetime, and their joint share: branch 2 at q = (1/5, 0, 0), ×2, 15 cm⁻¹, 2.4 km/s, 14 ps, 7.5%; branch 3 at q = (0, 1/3, 0), ×2, 29 cm⁻¹, 4.2 km/s, 6.6 ps, 6.0%; branch 1 at q = (1/5, 0, −1/5), ×2, 21 cm⁻¹, 2.6 km/s, 7.4 ps, 5.3%; branch 3 at q = (1/5, 1/3, 0), ×4, 33 cm⁻¹, 3.0 km/s, 3.5 ps, 4.9%; branch 2 at q = (0, 0, 1/5), ×2, 30 cm⁻¹, 2.4 km/s, 5.5 ps, 4.1%; branch 1 at q = (1/5, 1/3, 0), ×4, 15 cm⁻¹, 1.8 km/s, 4.9 ps, 2.4%; branch 2 at q = (0, 1/3, 0), ×2, 15 cm⁻¹, 2.1 km/s, 9.1 ps, 2.1%; branch 3 at q = (1/5, 0, 0), ×2, 19 cm⁻¹, 1.5 km/s, 7.7 ps, 1.7%. The modes nearest Γ also stand for the longer waves that the mesh misses, so their shares, and those of the lowest frequencies, depend on the mesh. The four-phonon rates are sampled at random, so the lifetime and share of a mode that is scattered mostly that way can be far off.", "It would be 33% higher without four-phonon scattering, the same with one isotope of each element, and 1% lower by relaxation times, which treat every collision as resisting the flow. Tunnelling between modes gives 69% of it, or 0.73 W/(m K), which is left out of the shares of the heat above. Our own correction for the longest sound waves, which phono3py's mesh samples poorly, gives 5% of the conductivity. In grains of 100 nm, whose walls scatter every phonon, it is 1.04 W/(m K), or 97% as much. That includes 0.73 W/(m K) of tunnelling, which was calculated again with the walls' scattering added to the modes' widths. Of the heat in those grains, tunnelling aside, half is carried below 37 cm⁻¹ and nine tenths below 413, and the lowest three branches carry 59%. Tunnelling isn't calculated again for the mean values without four-phonon scattering and with one isotope of each element, but is held at 0.73 W/(m K).", "By the fitted force constants, the lowest optical mode at Γ is 47 cm⁻¹, with 65% of its kinetic energy on C (31% on C5 and 20% on C3), 14% on U and 12% on O (11% on O2); and the lowest mode of the waves that double the cell, at the zone-boundary point q = (1, 0, 0) ≡ (0, 1, 0), is 13 cm⁻¹, moving the atoms mostly along c, with 80% of its kinetic energy on C (37% on C5 and 24% on C3) and 10% on O. Under 40 cm⁻¹ the fit can be off by tens of cm⁻¹, and can hide a weak instability. A mode can be low because its atoms are heavy, so these shares needn't show which atom is held most loosely.", "At 300 K its phonons are strongly damped. Heat then also shifts their frequencies, which is left out, and can change the value by a third or more. The widths and the four-phonon share may be too high, and the conductivity too low, since the crystal has stiff bonds, with phonons up to 3207 cm⁻¹, and where such bonds swing, as in a molecular ion, this method can overstate four-phonon scattering. Hydrogen's zero-point motion is large, and its effect on the force constants is left out. In our test, r²SCAN gave LiH 1.5 times its measured conductivity, and NaH 3 times a pressed pellet's.", "In its harmonic spectrum, by frozen waves, a mode at Γ or on the zone's boundary is too soft, beside the calculation's noise, to be sure of its frequency or that it's real.", "The remaining notes are on the crystal's structure and ground state.", "Its volume ends 7% smaller and its cell's a ends 8% shorter than in the measured structure from which it began. The calculation leaves out thermal and zero-point expansion."]}, "run_times": {"this_property": ["Drawing of randomly displaced supercells: 5 s on 4 vCPUs (AMD EPYC).", "r²SCAN+rVV10 single point, 74 runs: from 9 s (124 atoms, 4 k-points) to 35 s (155 atoms, 12 k-points) on 16 vCPUs (AMD EPYC), summing to 23 min.", "r²SCAN DFPT permittivity and Born charges with their ground state (31 atoms, 48 k-points, 96-point k-mesh for the field's response in a reduced basis, 256-point k-mesh for the sum of the electric susceptibility): 4.4 min on 16 vCPUs (AMD EPYC).", "phono3py and FourPhonon, phonon Boltzmann transport with three-phonon scattering and randomly sampled four-phonon processes, after a fit of force constants to given forces (31 atoms, 150 three-phonon q-points): 9.8 min on 16 vCPUs (AMD EPYC).", "Together these used 10 vCPU-hours."]}}